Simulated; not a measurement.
{"formula": "Ca2SiO4", "space_group": "P2_1/c", "property": "core-level binding energy in X-ray photoemission", "of": {"line": "Si 2p3/2"}, "method": {"name": "HSE06 without the valence electrons' spin–orbit coupling, with a core electron taken out of one atom in a supercell of 56 atoms, and the valence electrons relaxed (ΔSCF)", "program": "dft", "known_error": "In our tests without moments, this calculation in HSE06 missed 25 measured lines of B to Ti by 0.45 eV on average, mostly on the low side."}, "notes": ["The hole leaves the supercell charged. The DFT code adds 0.75 eV for its periodic images, with the electrons' permittivity of 3.1 that it gives in r²SCAN.", "Counted from the valence band's top, an energy tells as much of that top as of the atom's charge, and a spectrum that is counted from the Fermi level would lie higher.", "The energies are the calculation's own, with no measured line to set their scale. In the supercell, the DFT code's search for a lower state of the electrons was off. Satellites, vibrations and surfaces are left out.", "The remaining notes are on the crystal's structure and ground state.", "A real form can lie above another if it is made at high pressure or temperature. DFT can also misrank two forms, as r²SCAN puts rutile above anatase, and hcp Co above bcc.", "The gap in r²SCAN is typically 20 to 30% too narrow, by our tests."], "structure": {"cell": {"a": 5.505, "b": 6.738, "c": 10.387, "beta": 117.03}, "sites": [["Ca", "4e", 0.017, 0.0023, 0.2985], ["Ca", "4e", 0.2952, 0.6562, 0.5688], ["Si", "4e", 0.3494, 0.2184, 0.5817], ["O", "4e", 0.1499, 0.1679, 0.1375], ["O", "4e", 0.2752, 0.1704, 0.9271], ["O", "4e", 0.2755, 0.5138, 0.0583], ["O", "4e", 0.3287, 0.7501, 0.3066]], "relaxed_in": "r²SCAN", "starting_structure": "a measured one from the Crystallography Open Database"}, "values": {"binding_energy_from_the_valence_band_top_eV": 98.09, "counted_from": "the valence band's top"}, "ground_state": {"method": "r²SCAN", "program": "dft", "energy_above_hull_meV_per_atom": 14, "magnetic_order": "none"}, "notes_on_the_results": {"notes": ["The same calculation in plain r²SCAN gives 100.60 eV. Part of that difference is the core's own, and alike in all of the element's crystals.", "The remaining notes are on the crystal's structure and ground state.", "The crystal lies 14 meV per atom above another structure of this formula, a measured one (COD 9014595) in space group Pnma."]}, "run_times": {"this_property": ["HSE06 single point (28 atoms, 16 k-points): 15 s on 16 vCPUs (AMD EPYC).", "r²SCAN DFPT permittivity and Born charges with their ground state (28 atoms, 30 k-points, 30-point k-mesh for the density and further k-points of its own for the field's response): 10 s on 16 vCPUs (AMD EPYC).", "pydefect, image-charge correction: 2 s on 4 vCPUs (AMD EPYC).", "HSE06 ΔSCF core-level binding energy from a ground state and a spin-polarised core-hole run (56 atoms, 8 k-points): 14 min on 16 vCPUs (AMD EPYC).", "r²SCAN single point (28 atoms, 16 k-points): 6 s on 4 vCPUs (Intel Xeon).", "r²SCAN ΔSCF core-level binding energy from a ground state and a spin-polarised core-hole run (56 atoms, 8 k-points): 27 s on 16 vCPUs (AMD EPYC).", "Together these used 3.9 vCPU-hours."]}}